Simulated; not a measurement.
{"formula": "Li6GeO4Br2", "space_group": "F-43m", "property": "refractive index and optical absorption", "method": {"name": "r²SCAN by independent particles, moved to HSE06's gap, without excitons, local fields, phonons or spin–orbit coupling", "program": "dft", "known_error": "In our tests on 54 crystals with direct gaps over 1.2 eV, it missed the refractive index measured below the gap by 3% on average, while Abbe numbers were about a quarter too high, and absorption near the edge was often only half the measured."}, "notes": ["The remaining notes are on the crystal's structure and ground state.", "The gap in r²SCAN is typically 20 to 30% too narrow, by our tests."], "caution": "Some of these results are doubtful; see the notes after them.", "values": {"refractive_index_at_long_wavelengths": 1.7, "electronic_permittivity": 2.9, "refractive_index_at_589_nm": 1.73, "abbe_number": 44, "onset_of_direct_absorption_at_1_per_μm_eV": 5.79, "onset_above_band_gap_eV": 0.01, "onset_of_direct_absorption_at_10_per_μm_eV": 6.66, "direct_absorption_at_589_nm_per_μm": 0, "efficiency_of_an_ideal_solar_cell_0.5_μm_thick_by_direct_absorption_percent": 0.0}, "structure": {"cell": {"a": 8.909}, "sites": [["Li", "24f", 0.2766, 0, 0], ["Ge", "4c", 0.25, 0.25, 0.25], ["O", "16e", 0.3649, 0.3649, 0.3649], ["Br", "4a", 0, 0, 0], ["Br", "4d", 0.75, 0.75, 0.75]], "relaxed_in": "r²SCAN", "starting_structure": "a calculated one, made by putting other elements into a structure from the Materials Project or the Crystallography Open Database and relaxing it with the learned potential PET-OMat"}, "ground_state": {"method": "r²SCAN", "program": "dft", "energy_above_hull_meV_per_atom": 26, "magnetic_order": "none"}, "notes_on_the_results": {"notes": ["Every transition is moved up by 0.80 eV, which makes the least direct gap 5.79 eV, as in HSE06. That is also its band gap.", "The transition across r²SCAN's least direct gap, at Γ, is allowed: its Kane energy 2|p|²/m is 5.82 eV, as a mean over polarisations. That is summed over the 3 transitions within about 0.03 eV of the lowest.", "Up to 13 eV, the mean ε₂, smoothed by 0.1 eV, has peaks of 2.2 at 7.5 eV, 5.6 at 8.3 eV, 5.7 at 10.4 eV and 4.3 at 12.6 eV.", "Spin–orbit coupling, which is left out, narrows the least direct gap by 0.13 eV, and may move the onsets by as much.", "The onsets share the error of HSE06's gap. In our tests on crystals other than halides to which it gave 4 to 6 eV, HSE06 missed 14 measured band gaps by 0.4 eV on average, nearly always too narrow, and 28 edges of absorption by as much, either way."]}, "run_times": {"this_property": ["HSE06 single point with band energies (13 atoms, 3×3×3 k-mesh, bands at 4 k-points): 16 s on 16 vCPUs (Intel Xeon).", "r²SCAN single point with independent-particle optics (13 atoms, 5×5×5 k-mesh, 74 bands, k·p interpolation between the k-points): 16 s on 4 vCPUs (Intel Xeon).", "r²SCAN single point with independent-particle optics (13 atoms, 5×5×5 k-mesh, 1 k-point for the optics, 25 empty bands): 18 s on 4 vCPUs (Intel Xeon).", "Together these used 6.5 vCPU-minutes."]}}